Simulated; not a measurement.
{"formula": "K3Sr2UTe6", "space_group": "C2/m", "property": "relaxed structure and formation energy", "method": {"name": "r²SCAN+rVV10", "program": "dft", "known_error": "On compounds of Pa to Cm in our tests, with or without rVV10, it missed over 50 measured formation enthalpies by 0.07 to 0.08 eV per atom and 147 volumes by 2.2% on average. Its competing phases and elements may have used any of our builds. Put on one zero, their energies agreed within 0.13 meV per atom in nine of ten, but about one magnetic run in fifty ended in another state."}, "notes": ["A learned potential took the relaxation's first steps, and DFT finished it. No distortion of lower symmetry was looked for, except any that an order of spins or orbitals brings, so the crystal may be unstable against one.", "The values with spin–orbit coupling rest on a further run, with no atom moved and the spins started along c. All the others leave it out. With Pa to Cm we haven't tested the coupling's effect on the formation energy against measurement, and it can differ much between functionals and between programs.", "The hull is built from a list of measured and predicted phases of these elements, in the same method. Most of those were relaxed by a learned potential and then loosely by DFT, which in a few left the potential's cell as it was.", "In our tests the cohesive energies of Th to Cm missed by up to 1 eV per atom.", "A label such as K1 counts that element's sites, in the structure's order.", "The formation energy is relative to bcc K, fcc Sr (ferromagnetic in r²SCAN+rVV10, unlike the real metal; the moments lower that metal by about 8 meV per Sr atom), α-U and trigonal Te.", "Our list of phases has no other structure of this formula, so none was compared.", "A partly filled 5f shell has several states in r²SCAN, and a calculation can end in one that is up to 0.1 eV per atom above the lowest, with another gap and another ranking of the magnetic orders.", "The moments on uranium are the spins alone, without the orbital moment, which opposes the spin and is usually as large or larger. The real moments on uranium, and their order, may be quite different, or they may vanish.", "Uranium has no stable isotope, so this crystal is radioactive.", "Its gap is called direct or indirect in the zone of the magnetic cell, which is twice as large as the crystal's primitive cell and folds its bands.", "With moments on an open 5f shell, the gap in r²SCAN+rVV10 was typically one to two thirds of HSE06's in our tests, both without spin–orbit coupling, which may narrow them.", "r²SCAN+rVV10 can choose the wrong magnetic order, or give one to a crystal that really has none."], "structure": {"cell": {"a": 8.08, "b": 13.975, "c": 8.478, "beta": 108.58}, "sites": [["K", "2a", 0, 0, 0], ["K", "4g", 0, 0.3253, 0], ["Sr", "4h", 0, 0.1656, 0.5], ["U", "2d", 0, 0.5, 0.5], ["Te", "4i", 0.2696, 0, 0.719], ["Te", "8j", 0.2254, 0.3467, 0.7171]], "relaxed_in": "r²SCAN+rVV10", "before_relaxation": {"source": "a calculated one from the Alexandria database", "space_group": "C2/m", "cell": {"a": 8.153, "b": 14.114, "c": 8.625, "beta": 108.52}, "sites": [["K", "2a", 0, 0, 0], ["K", "4g", 0, 0.3272, 0], ["Sr", "4h", 0, 0.1661, 0.5], ["U", "2d", 0, 0.5, 0.5], ["Te", "4i", 0.2695, 0, 0.7138], ["Te", "8j", 0.2235, 0.3477, 0.7138]]}}, "values": {"formation_energy_eV_per_atom": -1.463, "energy_above_hull_meV_per_atom": 0, "cohesive_energy_eV_per_atom": 3.77, "band_gap_eV": 1.05, "gap_is_direct": false, "least_direct_gap_eV": 1.07, "density_g_per_cm3": 4.74, "volume_Å3_per_atom": 37.81, "magnetic_order": "antiferromagnetic", "kind_of_order_is_decided_in_this_method": true, "net_moment_μB_per_formula_unit": 0.0, "formation_energy_with_spin_orbit_eV_per_atom": -1.471, "band_gap_with_spin_orbit_eV": 1.01, "dimensions_of_bonding": 3, "is_polar": false, "nearest_neighbours_Å": {"U–Te": 3.02, "Sr–Te": 3.31, "K–Te": 3.45}, "neighbours": {"K1": "6 Te (4 at 3.45 and 2 at 3.70 Å) [KTe₆ octahedron, angles 77 to 103°]", "K2": "6 Te (2 at 3.46, 2 at 3.50 and 2 at 3.61 Å) [KTe₆ octahedron, angles 76 to 100°]", "Sr": "6 Te at 3.31 Å [SrTe₆ octahedron, angles 80 to 95°]", "U": "6 Te (2 at 3.02 and 4 at 3.03 Å) [UTe₆ octahedron]", "Te1": "1 U at 3.02 Å, 2 Sr at 3.31 Å and 3 K (2 at 3.50 and 1 at 3.70 Å)", "Te2": "1 U at 3.03 Å, 2 Sr at 3.31 Å and 3 K (1 at 3.45, 1 at 3.46 and 1 at 3.61 Å)"}, "lowest_mixture_of_other_formulas": [{"formula": "K2UTe3", "space_group": "C2/m", "share_of_atoms": 0.5, "formation_energy_eV_per_atom": -1.228, "structure_is_from": "the Materials Project"}, {"formula": "SrTe", "space_group": "Fm-3m", "share_of_atoms": 0.333, "formation_energy_eV_per_atom": -2.04, "structure_is_from": "the Materials Project"}, {"formula": "K2Te2", "space_group": "Pbam", "share_of_atoms": 0.167, "formation_energy_eV_per_atom": -1.014, "structure_is_by_analogy": true}], "energy_above_that_mixture_meV_per_atom": 0}, "notes_on_the_results": {"notes": ["Through its 6 Te, Sr shares edges with 3 Sr and 3 U. Through its 6 Te, U shares edges with 6 Sr. That count leaves out K.", "The relaxed crystal is itself among the listed phases, one from Alexandria."]}, "run_times": {"relaxation_and_ground_state": ["The learned potential PET-OMat, first guess at the structure, which DFT may not use (12 atoms): 8 s on 4 vCPUs (AMD EPYC).", "r²SCAN+rVV10 single point, 2 runs (12 atoms): 22 s (3×3×3 k-mesh, spin-polarised) and 46 s (45 k-points, light settings) on 4 vCPUs (Intel Xeon).", "r²SCAN+rVV10 single point, 10 runs (spin-polarised): from 12 s (12 atoms, 45 k-points, light settings) to 51 s (12 atoms, 128 k-points) on 16 vCPUs, summing to 4.1 min.", "r²SCAN+rVV10 relaxation, 5 runs (spin-polarised): from 96 s (12 atoms, 45 k-points, 2 steps) to 4.2 min (24 atoms, 48 k-points, 2 steps) on 16 vCPUs (Intel Xeon), summing to 14 min.", "r²SCAN+rVV10 single point with band energies, 4 runs (24 atoms, spin-polarised): from 36 s (9 k-points, bands at 10 k-points) to 2.2 min (48 k-points, bands at 61 k-points) on 16 vCPUs, summing to 5.7 min.", "r²SCAN+rVV10+SOC single point with band energies (24 atoms, 9 k-points, bands at 10 k-points): 90 s on 16 vCPUs (Intel Xeon).", "Together these used 6.9 vCPU-hours."]}}